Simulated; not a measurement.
{"formula": "MgZr4O9", "space_group": "C2/m", "property": "refractive index and optical absorption", "method": {"name": "r²SCAN by independent particles, moved to HSE06's gap, without excitons, local fields, phonons or spin–orbit coupling", "program": "dft", "known_error": "In our tests on 54 crystals with direct gaps over 1.2 eV, it missed the refractive index measured below the gap by 3% on average, while Abbe numbers were about a quarter too high, and absorption near the edge was often only half the measured."}, "notes": ["The remaining notes are on the crystal's structure and ground state.", "The gap in r²SCAN is typically 20 to 30% too narrow, by our tests."], "values": {"refractive_index_at_long_wavelengths": 2.06, "electronic_permittivity": 4.23, "refractive_index_at_589_nm": 2.1, "refractive_index_at_589_nm_by_polarisation": {"at 45° from a": 2.07, "at 44° from c": 2.08, "along b": 2.13}, "birefringence_at_long_wavelengths": 0.061, "birefringence_at_589_nm": 0.066, "abbe_number": 40, "onset_of_direct_absorption_at_1_per_μm_eV": 5.37, "onset_above_band_gap_eV": 0.06, "onset_of_direct_absorption_at_10_per_μm_eV": 6.03, "direct_absorption_at_589_nm_per_μm": 0, "efficiency_of_an_ideal_solar_cell_0.5_μm_thick_by_direct_absorption_percent": 0.0}, "structure": {"cell": {"a": 32.286, "b": 3.423, "c": 5.978, "beta": 91.38}, "sites": [["Mg", "2a", 0, 0, 0], ["Mg", "2d", 0, 0.5, 0.5], ["Zr", "4i", 0.0793, 0, 0.679], ["Zr", "4i", 0.1874, 0, 0.3978], ["Zr", "4i", 0.2937, 0, 0.1156], ["Zr", "4i", 0.4003, 0, 0.8212], ["O", "4i", 0.0169, 0, 0.7016], ["O", "4i", 0.0653, 0, 0.0602], ["O", "4i", 0.1226, 0, 0.3966], ["O", "4i", 0.179, 0, 0.7609], ["O", "4i", 0.2289, 0, 0.1201], ["O", "4i", 0.2857, 0, 0.4776], ["O", "4i", 0.3349, 0, 0.8364], ["O", "4i", 0.3946, 0, 0.1773], ["O", "4i", 0.4391, 0, 0.5491]], "relaxed_in": "r²SCAN", "starting_structure": "a calculated one from the Alexandria database"}, "ground_state": {"method": "r²SCAN", "program": "dft", "energy_above_hull_meV_per_atom": 64, "magnetic_order": "none"}, "notes_on_the_results": {"notes": ["Every transition is moved up by 0.99 eV, which makes the least direct gap 5.37 eV, as in HSE06. The band gap in HSE06 is 5.31 eV, and without phonons nothing is absorbed between the two.", "The transition across r²SCAN's least direct gap, at Γ, is weak: its Kane energy 2|p|²/m is 0.64 eV, as a mean over polarisations. The first transition at that point whose mean Kane energy is 1 eV or more lies 0.51 eV higher.", "Some polarisation reaches 1 per μm at 5.37 eV, and at 5.77 eV all of them do, a spread of 0.40 eV. The first polarisation lies nearly perpendicular to the ab plane and the last at 21° from a, 64° apart.", "Up to 12 eV, the mean ε₂, smoothed, has a peak of 8.2 at 10.0 eV.", "The onsets share the error of HSE06's gap. In our tests on crystals other than halides to which it gave 4 to 6 eV, HSE06 missed 14 measured band gaps by 0.4 eV on average, nearly always too narrow, and 28 edges of absorption by as much, either way."]}, "run_times": {"this_property": ["HSE06 single point with band energies (28 atoms, 36 k-points, bands at 4 k-points): 49 s on 16 vCPUs (AMD EPYC).", "r²SCAN single point with independent-particle optics, 2 runs (28 atoms, 64 k-points): 13 s (1 k-point for the optics, 86 empty bands) and 2.9 min (116 empty bands) on 16 vCPUs (AMD EPYC).", "Together these used 63 vCPU-minutes."]}}